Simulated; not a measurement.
{"formula": "C8H4K2O4", "space_group": "P2_1/c", "property": "electric field gradients and quadrupole couplings", "method": {"name": "r²SCAN+rVV10", "program": "dft", "known_error": "In our tests on 74 crystals, 83 quadrupole couplings of various elements lay typically 10% from the measured ones, and within 25% four times in five, though small ones can be far off."}, "notes": ["The gradients are for atoms at rest. Vzz is the tensor's principal value of largest size. A coupling is the size of eQVzz/h, for the isotope's tabulated quadrupole moment Q (Stone, IAEA, INDC(NDS)-0833, 2021). A site's number counts its element's sites in the structure's order.", "Our tests had no ²H. Where water or a CH₃, NH₃ or NH₄ group turns, a measured coupling is an average, and can be far smaller.", "The remaining notes are on the crystal's structure and ground state.", "The gap in r²SCAN+rVV10 is typically 20 to 30% too narrow, by our tests."], "values": {"sites": {"K": {"Vzz_1e21_V_per_m2": 2.02, "asymmetry": 0.55, "Vzz_axis": "at 69° to its shortest bond (to O)", "isotope": "39K", "quadrupole_coupling_size_MHz": 2.95, "highest_NQR_line_MHz": 1.55}, "H1": {"Vzz_1e21_V_per_m2": 2.86, "asymmetry": 0.03, "isotope": "2H", "quadrupole_coupling_size_MHz": 0.198, "highest_NQR_line_MHz": 0.15}, "H2": {"Vzz_1e21_V_per_m2": 2.92, "asymmetry": 0.03, "isotope": "2H", "quadrupole_coupling_size_MHz": 0.202, "highest_NQR_line_MHz": 0.153}, "C1": {"Vzz_1e21_V_per_m2": 3.79, "asymmetry": 0.2}, "C2": {"Vzz_1e21_V_per_m2": 2.86, "asymmetry": 0.3}, "C3": {"Vzz_1e21_V_per_m2": 3.17, "asymmetry": 0.09}, "C4": {"Vzz_1e21_V_per_m2": 3.19, "asymmetry": 0.1}, "O1": {"Vzz_1e21_V_per_m2": -13.4, "asymmetry": 0.48, "isotope": "17O", "quadrupole_coupling_size_MHz": 8.28, "highest_NQR_line_MHz": 2.39}, "O2": {"Vzz_1e21_V_per_m2": -13.0, "asymmetry": 0.52, "isotope": "17O", "quadrupole_coupling_size_MHz": 8.05, "highest_NQR_line_MHz": 2.31}}}, "structure": {"cell": {"a": 10.574, "b": 3.841, "c": 11.412, "beta": 114.55}, "sites": [["K", "4e", 0.1095, 0.1858, 0.1617], ["H", "4e", 0.3525, 0.7774, 0.7928], ["H", "4e", 0.4063, 0.1031, 0.6627], ["C", "4e", 0.2173, 0.714, 0.9469], ["C", "4e", 0.3635, 0.5998, 0.9748], ["C", "4e", 0.4174, 0.6543, 0.8835], ["C", "4e", 0.4476, 0.0567, 0.5916], ["O", "4e", 0.1455, 0.6646, 0.3362], ["O", "4e", 0.1745, 0.6813, 0.0344]], "relaxed_in": "r²SCAN+rVV10", "starting_structure": "a measured one from the Crystallography Open Database"}, "ground_state": {"method": "r²SCAN+rVV10", "program": "dft", "energy_above_hull_meV_per_atom": 122, "magnetic_order": "none"}, "run_times": {"this_property": ["r²SCAN+rVV10 single point with electric field gradients (36 atoms, 100 k-points): 16 s on 16 vCPUs (AMD EPYC)."]}}